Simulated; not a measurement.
{"formula": "CuMnHfS4", "space_group": "Imma", "property": "Bader charges", "method": {"name": "r²SCAN, with Bader's analysis of the density", "program": "our DFT code", "known_error": "In our tests on over 100 crystals, our DFT code's and VASP's mean charges of an element differed by 0.01 e in the median, and by about 0.3 e at most, in perchlorates, where our DFT code's match a calculation with all the electrons."}, "notes": ["Sites are numbered by element in the order of the structure's list, and are given only where an element's atoms differ by 0.05 e or more.", "A Bader charge is not an oxidation state: in a salt it's usually smaller, and in an alloy it also counts how the atoms share the space.", "Our own script averages the atoms' charges, and gives any maximum of the density on a bond between two like atoms of a non-metal or metalloid to those atoms.", "Electrons between the atoms, as in an electride, count as an atom's unless the density has a maximum there.", "The values leave out spin–orbit coupling.", "The remaining notes are on the crystal's structure and ground state.", "r²SCAN can give a metal moments that are too large, or that the real one lacks, and can choose the wrong order."], "caution": "The crystal's structure or ground state is in some doubt; see the notes after the results.", "structure": {"cell": {"a": 7.162, "b": 7.097, "c": 10.498}, "sites": [["Cu", "4e", 0, 0.25, 0.6124], ["Mn", "4a", 0, 0, 0], ["Hf", "4c", 0.25, 0.25, 0.25], ["S", "8h", 0, 0.0014, 0.2506], ["S", "8i", 0.2308, 0.25, 1.005]], "relaxed_in": "r²SCAN", "starting_structure": "a calculated one, made by putting other elements into a structure from the Materials Project or the Crystallography Open Database and relaxing it with the learned potential PET-OMat"}, "values": {"mean_charges_e": {"Cu": 0.63, "Mn": 1.33, "Hf": 2.24, "S": -1.05}, "charges_of_unlike_sites_e": {"S1": -1.11, "S2": -0.99}, "mean_basin_volumes_Å3": {"Cu": 13.9, "Mn": 10.4, "Hf": 12.0, "S": 24.3}}, "ground_state": {"method": "r²SCAN", "program": "our DFT code", "energy_above_hull_meV_per_atom": 2, "magnetic_order": "antiferromagnetic", "kind_of_order_is_decided_in_this_method": false}, "notes_on_the_results": {"notes": ["The remaining notes are on the crystal's structure and ground state.", "The magnetic order is undecided, since the lowest states are too close to rank with confidence.", "Against the structure on which the magnetic orders were first compared, the lowest one's relaxation strains the crystal by up to 3.2% and shifts atoms by up to 0.06 Å.", "The ground state's bands, in r²SCAN, touch or overlap only slightly, and that functional can close a real gap."]}, "run_times": {"this_property": ["Our DFT code, r²SCAN single point with Bader charges (14 atoms, 7×7×7 k-mesh, spin-polarised): 72 s on 16 vCPUs (AMD EPYC)."]}}